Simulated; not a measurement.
{"formula": "Na2NpHfN4", "space_group": "P2/m", "property": "magnetic ground state among collinear orders", "method": {"name": "r²SCAN", "program": "dft", "known_error": "On compounds of Ce, Yb and the actinides in our tests, it told rightly whether a magnet has a net moment or is an antiferromagnet in 29 of 41, and gave moments to 30 of 43 that have no magnetic order."}, "notes": ["The moments are spins alone, and a site's is that within a sphere whose radius is about 0.4 of its atom's shortest bond.", "A label such as N2 counts that element's sites, in the structure's order.", "The values with spin–orbit coupling rest on a further run, with no atom moved and the spins started along c. All the others leave it out. A small change in an actinide's spin doesn't show that the coupling matters little.", "A partly filled 5f shell has several states in r²SCAN, and a calculation can end in one that is up to 0.1 eV per atom above the lowest, with another gap and another ranking of the magnetic orders.", "The moments on neptunium are the spins alone, without the orbital moment, which opposes the spin and is usually as large or larger. The real moments on neptunium, and their order, may be quite different, or they may vanish.", "r²SCAN puts the filled 5f levels of neptunium too high and the empty ones too low, so the real gap may be much wider than r²SCAN's.", "With spin–orbit coupling a gap in r²SCAN is usually too narrow, so it needn't be nearer the real one than the gap without."], "caution": "Some of these results are doubtful; see the notes after them.", "structure": {"cell": {"a": 5.671, "b": 3.391, "c": 5.925, "beta": 107.97}, "sites": [["Na", "1a", 0, 0, 0], ["Na", "1e", 0.5, 0.5, 0], ["Np", "1f", 0, 0.5, 0.5], ["Hf", "1g", 0.5, 0, 0.5], ["N", "2m", 0.2252, 0, 0.6902], ["N", "2n", 0.262, 0.5, 0.3136]], "relaxed_in": "r²SCAN", "starting_structure": "a calculated one from the Alexandria database"}, "values": {"magnetic_order": "antiferromagnetic", "kind_of_order_is_decided_in_this_method": true, "net_moment_μB_per_formula_unit": 0.0, "site_moments_μB": {"Np": [1.11, -1.11], "N2": [0.05, -0.05]}, "with_spin_orbit": {"sizes_of_spin_moments_μB": {"Np": 1.0}}, "without_it_on_the_same_k_points": {"sizes_of_spin_moments_μB": {"Np": 1.11}}, "list_of_orders": [{"order": "the ground state's order (spins opposed in all of the Np–Np pairs at 3.39 Å, none at 5.67 Å and none at 5.93 Å)", "energy_meV_per_magnetic_atom": -13.8}, {"order": "spins opposed in all of the Np–Np pairs at 3.39 Å, none at 5.67 Å and all at 5.93 Å", "energy_meV_per_magnetic_atom": -13.6}, {"order": "spins opposed in all of the Np–Np pairs at 3.39 Å, all at 5.67 Å and none at 5.93 Å", "energy_meV_per_magnetic_atom": -5.4}, {"order": "spins opposed in all of the Np–Np pairs at 3.39 Å, all at 5.67 Å and all at 5.93 Å", "energy_meV_per_magnetic_atom": -5.4}, {"order": "parallel spins", "energy_meV_per_magnetic_atom": 0}]}, "ground_state": {"method": "r²SCAN", "program": "dft", "energy_above_hull_meV_per_atom": 0}, "notes_on_the_results": {"notes": ["By their coarse meshes of k-points, the list's energies can be several meV off.", "Spins are opposed in all of the Np–Np pairs at 3.39 Å. The spins form alternating (010) layers, 3.4 Å apart.", "This is the lowest state found from ten collinear starts. The list's distances and energies, per Np, are from rougher runs with fewer k-points, on the structure relaxed from parallel spins. With the full k-points, and relaxed only where that promised a gain, this state lies 13.7 meV per Np below parallel spins. Relaxing this order promised next to no gain, so its structure is the one to which the parallel start relaxed. The list leaves out further states, from −4.4 up."]}}